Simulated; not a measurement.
{"formula": "Ti2SnC", "space_group": "P6_3/mmc", "property": "electric field gradients and quadrupole couplings", "method": {"name": "r²SCAN", "program": "dft", "known_error": "In our tests on 74 crystals, 83 quadrupole couplings of various elements lay typically 10% from the measured ones, and within 25% four times in five, though small ones can be far off."}, "notes": ["The gradients are for atoms at rest. Vzz is the tensor's principal value of largest size. A coupling is the size of eQVzz/h, for the isotope's tabulated quadrupole moment Q (Stone, IAEA, INDC(NDS)-0833, 2021).", "Spin–orbit coupling is left out, which can move the gradients at and beside Sn. In our tests it moved some heavy elements' by next to nothing, and Bi's in Bi₂Se₃ by over half."], "caution": "Some of these results are doubtful; see the notes after them.", "structure": {"cell": {"a": 3.164, "c": 13.738}, "sites": [["Ti", "4f", "1/3", "2/3", 0.5809], ["Sn", "2c", "1/3", "2/3", 0.25], ["C", "2a", 0, 0, 0]], "relaxed_in": "r²SCAN", "starting_structure": "a calculated one from the Materials Project"}, "values": {"sites": {"Ti": {"Vzz_1e21_V_per_m2": 2.31, "asymmetry": 0.0, "Vzz_axis": "along c", "isotope": "49Ti", "quadrupole_coupling_size_MHz": 13.8, "highest_NQR_line_MHz": 2.95}, "Sn": {"Vzz_1e21_V_per_m2": -29.5, "asymmetry": 0.0}, "C": {"Vzz_1e21_V_per_m2": 0.14, "asymmetry": 0.0}}}, "ground_state": {"method": "r²SCAN", "program": "dft", "energy_above_hull_meV_per_atom": 0, "magnetic_order": "none"}, "notes_on_the_results": {"notes": ["At Sn and C, a coarser mesh of k-points may change the gradient by up to a quarter, or by 0.04 × 10²¹ V/m² where it is small."]}, "run_times": {"this_property": ["r²SCAN single point with electric field gradients (8 atoms, 4,056 k-points): 6 s on 16 vCPUs (AMD EPYC).", "r²SCAN single point with electric field gradients (8 atoms, 2,000 k-points): 11 s on 4 vCPUs (AMD EPYC).", "Together these used 2.3 vCPU-minutes."]}}